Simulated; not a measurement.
{"formula": "NiSO4·H2O", "space_group": "C2/c", "property": "the elastic constants, and the bulk, shear and Young's moduli", "method": {"name": "small strains, starting from the crystal as relaxed in MS2", "program": "VASP 6.6.1", "run_in": "MS2", "as_run": ["VASP strained the relaxed crystal, in MS2."], "in_general": "The cell is strained slightly along each independent direction, its atoms are relaxed, and the elastic constants are read from the stresses, in the ground state's own method and magnetic order. The moduli are Hill's means for a dense polycrystal at 0 K. They say how a perfect crystal gives at first, and nothing of when it yields or breaks. Our DFT code, VASP or ABINIT gives the forces and stresses, and our own scripts fit the constants to them. Outside our DFT code they also relax the atoms, and they correct VASP's stress for its cutoff."}, "notes": ["VASP strained the relaxed crystal, in MS2."], "caution": "Some of these results are doubtful; see the notes after them.", "values": {"bulk_modulus_in_GPa": null, "shear_modulus_in_GPa": null, "Young's_modulus_in_GPa": null}, "structure": {"cell": {"a": 6.784, "b": 7.673, "c": 7.391, "beta": 116.71}, "sites": [["Ni", "4c", 0.25, 0.25, 0], ["H", "8f", 0.086, 0.0463, 0.7036], ["S", "4e", 0, 0.4113, 0.25], ["O", "4e", 0, 0.8778, 0.25], ["O", "8f", 0.0165, 0.3019, 0.0942], ["O", "8f", 0.2004, 0.4761, 0.8424]], "relaxed_in": "MS2", "starting_structure": "a measured one from the Crystallography Open Database"}, "notes_on_the_results": {"notes": ["Stiffness: no reliable result. A strained cell lies 0.2 meV per atom lower than it would if its stress were linear in the strain, so the stresses give no reliable elastic constants. That can happen where a strain lets an open shell's orbitals or spins settle into another state, or where the crystal is near an instability.", "A linear fit to the stresses all the same gives, in GPa, C₁₁ = 170, C₁₂ = 72.7, C₁₃ = 42.5, C₂₂ = 94.8, C₂₃ = 34.5, C₃₃ = 96.1, C₄₄ = 36.6, C₅₅ = 44.0, C₆₆ = 31.4, C₁₅ = −28.6, C₂₅ = −8.3, C₃₅ = −7.8, C₄₆ = 3.8 (atoms relaxed under strains of about 1%, x along a and y in the plane of a and b). Hill's mean of those gives a bulk modulus of 67.9 GPa and a shear modulus of 34.6 GPa. These numbers may be far off, and don't count as results."]}, "run_times": {"this_calculation": ["The learned potential PET-OMat, finite-difference Hessian to precondition DFT's relaxation, 9 runs (18 atoms): 12 to 14 s each on 4 vCPUs (AMD EPYC), summing to 2.0 min.", "VASP, MS2 relaxation in a fixed cell for the elastic constants, 9 runs (18 atoms, 128 k-points, spin-polarised): from 13 min (3 steps) to 91 min (18 steps) on 32 vCPUs, summing to 5.1 h.", "Together these used 165 vCPU-hours."]}}